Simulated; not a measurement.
{"formula": "VOCl", "space_group": "Pmmn", "property": "relaxed structure and ground state", "method": {"name": "vdW-DF-cx", "program": "VASP 6.6.1", "in_general": "The crystal is relaxed with density functional theory in VASP, a plane-wave PAW code, using vdW-DF-cx, a nonlocal van der Waals functional, with spin. DFT starts from a learned potential's guess (PET-MAD or PET-OMat) where that lies near the starting structure, and from the starting structure too where the guess goes far. A few collinear magnetic orders are tried wherever a moment survives, and the relaxation keeps the starting symmetry unless such an order lowers it. All this is at 0 K, for perfectly ordered crystals, without zero-point energy, spin–orbit coupling or a Hubbard U. VASP gives the energies, forces and stresses, and our own optimiser moves the atoms and the cell, with the stress corrected for the finite cutoff.", "caveats": ["This functional's exchange is a GGA's, which makes a magnetic insulator's gap far too narrow, or closes it. In our test rev-vdW-DF2 gave NiCl₂ 1.0 eV, where HSE06 gave 4.2.", "The ground state's runs didn't search the filling of the open d or f shell, so a state of lower energy, perhaps with a gap, may have been missed."]}, "notes": ["This functional's exchange is a GGA's, which makes a magnetic insulator's gap far too narrow, or closes it. In our test rev-vdW-DF2 gave NiCl₂ 1.0 eV, where HSE06 gave 4.2."], "values": {"volume_Å3_per_atom": 15.52, "density_g_per_cm3": 3.65, "formation_energy_eV_per_atom": -1.936, "band_gap_eV": 0.0, "magnetic_order": "antiferromagnetic", "net_spin_moment_μB_per_formula_unit": 0.0, "largest_atomic_spin_moment_μB": 1.15}, "structure": {"origin_choice": 2, "cell": {"a": 3.179, "b": 3.852, "c": 7.605}, "sites": [["V", "2a", 0.25, 0.25, 0.094], ["O", "2b", 0.25, 0.75, 0.0828], ["Cl", "2b", 0.25, 0.75, 0.6795]], "relaxed_in": "vdW-DF-cx", "starting_structure": "a measured one from the Crystallography Open Database", "before_relaxation": {"space_group": "Pmmn", "origin_choice": 2, "cell": {"a": 3.3, "b": 3.78, "c": 7.91}, "sites": [["V", "2a", 0.25, 0.25, 0.1148], ["O", "2b", 0.25, 0.75, 0.0458], ["Cl", "2b", 0.25, 0.75, 0.6721]]}}, "measured": ["Measured at an unlisted temperature: a = 3.300 Å, b = 3.780 Å and c = 7.910 Å (Haase and Brauer, Acta Crystallographica B 31, 2521, 1975; COD 2106692). The relaxed volume is 5.6% smaller. In the measured cell, the relaxed fractional coordinates put every atom within 0.30 Å of its measured place."], "notes_on_the_results": {"notes": ["Relaxed VOCl: space group Pmmn, 6 atoms in the primitive cell, 15.52 Å³ per atom, 3.65 g/cm³", "Neighbours: V has 4 O (2 at 1.93 and 2 at 2.08 Å) and 2 Cl at 2.34 Å [VO₄Cl₂ octahedron, angles 85 to 100°]. O has 4 V (2 at 1.93 and 2 at 2.08 Å). Cl has 2 V at 2.34 Å (85° apart). The shortest V–V distance is 2.88 Å.", "The strongest bonds, judged by their lengths, form layers, and the shortest contact between those is Cl–Cl at 3.70 Å.", "DFT ends in this structure both from the starting structure and from a learned potential's guess.", "Formation energy: −1.936 eV per atom, from bcc V (space group Im-3m), O₂ molecules and Cl₂ molecules.", "Magnetism: antiferromagnetic, with no net moment. Spins are opposed in half of the V–V pairs at 2.88 Å and in all at 3.18 Å. The spins form alternating (110) layers, 2.5 Å apart. The pairs that O bridges at over 140° are V–O–V at 3.85 Å (175°), all opposed. The moments within atomic spheres, whose radii are about 0.4 of each atom's shortest bond and so grow with it, are V ±1.15 μB.", "This is the lowest state found from 16 collinear starts. On one structure close to the final one, rougher runs with fewer k-points give the states these energies in meV per V, by the share of V–V pairs that are opposed: this order (half at 2.88 Å, all at 3.18 Å, all at 3.85 Å and half at 6.66 Å), −134; half at 2.88 Å, all at 3.18 Å, none at 3.85 Å and half at 6.66 Å, −105; all at 2.88 Å, none at 3.18 Å, none at 3.85 Å and all at 6.66 Å, −99; half at 2.88 Å, none at 3.18 Å, all at 3.85 Å and half at 6.66 Å, −78; parallel, 0. With each relaxed and with the full k-points, this state lies 56 meV per V below parallel spins. The list leaves out further states, from −0.2 up.", "This order strains the crystal by up to 0.7%, which is averaged out in the structure above.", "Band gap (vdW-DF-cx): none, as the valence and conduction bands overlap, by at least 0.09 eV. The density of states at the Fermi level, averaged over about 0.1 eV, is 0.22 per eV per atom."]}, "run_times": {"this_calculation": ["VASP, vdW-DF-cx single point, 22 runs (light settings): from 28 s (6 atoms, 48 k-points, spin-polarised) to 2.5 min (12 atoms, 64 k-points, spin-polarised) on 16 vCPUs, summing to 35 min.", "VASP, vdW-DF-cx single point, 2 runs (24 atoms, 32 k-points, spin-polarised, light settings): 4.4 to 5.0 min each on 32 vCPUs (AMD EPYC).", "The learned potential PET-OMat, finite-difference Hessian to precondition DFT's relaxation, 15 runs: from 8 s (6 atoms) to 11 s (12 atoms) on 4 vCPUs (AMD EPYC), summing to 2.4 min.", "VASP, vdW-DF-cx relaxation, 16 runs (spin-polarised): from 5.1 min (6 atoms, 80 k-points, 7 steps) to 35 min (12 atoms, 108 k-points, 7 steps) on 16 vCPUs, summing to 4.5 h.", "VASP, vdW-DF-cx single point with band energies (12 atoms, 240 k-points, bands at 902 k-points, spin-polarised): 47 min on 16 vCPUs (Intel Xeon).", "Together these used 99 vCPU-hours."]}}